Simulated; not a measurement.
{"formula": "SrIrIn6", "space_group": "Pmma", "property": "electric field gradients and quadrupole couplings", "method": {"name": "r²SCAN", "program": "dft", "known_error": "These runs use's own PAW data, which differ from the ground state's."}, "notes": ["The gradients are for atoms at rest. Vzz is the tensor's principal value of largest size. A coupling is the size of eQVzz/h, for the isotope's tabulated quadrupole moment Q (Stone, IAEA, INDC(NDS)-0833, 2021). A site's number counts its element's sites in the structure's order.", "Spin–orbit coupling is left out, which can move the gradients at and beside Ir and In. In our tests it moved some heavy elements' by next to nothing, and Bi's in Bi₂Se₃ by over half."], "structure": {"cell": {"a": 8.554, "b": 4.376, "c": 10.613}, "sites": [["Sr", "2e", 0.25, 0, 0.2937], ["Ir", "2e", 0.25, 0, 0.8579], ["In", "2a", 0, 0, 0], ["In", "2d", 0, 0.5, 0.5], ["In", "2e", 0.25, 0, 0.6021], ["In", "2f", 0.25, 0.5, 0.0428], ["In", "4j", 0.0612, 0.5, 0.7802]], "relaxed_in": "r²SCAN", "starting_structure": "a calculated one from the Open Quantum Materials Database"}, "values": {"sites": {"Sr": {"Vzz_1e21_V_per_m2": 2.56, "asymmetry": 0.11, "isotope": "87Sr", "quadrupole_coupling_size_MHz": 18.9, "highest_NQR_line_MHz": 3.14}, "Ir": {"Vzz_1e21_V_per_m2": -5.19, "asymmetry": 0.69, "Vzz_axis": "along b", "isotope": "191Ir", "quadrupole_coupling_size_MHz": 102, "highest_NQR_line_MHz": 55.1}, "In1": {"Vzz_1e21_V_per_m2": -29.3, "asymmetry": 0.24, "isotope": "115In", "quadrupole_coupling_size_MHz": 546, "highest_NQR_line_MHz": 90.6}, "In2": {"Vzz_1e21_V_per_m2": -10.6, "asymmetry": 0.13, "isotope": "115In", "quadrupole_coupling_size_MHz": 198, "highest_NQR_line_MHz": 32.9}, "In3": {"Vzz_1e21_V_per_m2": -21.4, "asymmetry": 0.23, "isotope": "115In", "quadrupole_coupling_size_MHz": 400, "highest_NQR_line_MHz": 66.4}, "In4": {"Vzz_1e21_V_per_m2": 4.76, "asymmetry": 0.22, "isotope": "115In", "quadrupole_coupling_size_MHz": 88.8, "highest_NQR_line_MHz": 14.7}, "In5": {"Vzz_1e21_V_per_m2": 11.3, "asymmetry": 0.13, "isotope": "115In", "quadrupole_coupling_size_MHz": 211, "highest_NQR_line_MHz": 35.0}}}, "ground_state": {"method": "r²SCAN", "program": "dft", "energy_above_hull_meV_per_atom": 0, "magnetic_order": "none"}, "notes_on_the_results": {"notes": ["By Löwdin's projections in the DFT code, Ir's d orbitals hold 8.20 electrons, and dxy + dx²−y² − (dxz + dyz)/2 − dz² is −0.08, with z along the axis of Vzz. These counts move charge from anions to cations, so they compare only between sites with like neighbours, and to about 0.03 electron. A positive imbalance makes Vzz more positive, but uneven p orbitals, which aren't counted, often outweigh it.", "The gradient at Ir is less sure than the known error says.", "At Sr, In1, In2, In3, In4 and In5, a coarser mesh of k-points may change the gradient by up to a quarter, or by 0.04 × 10²¹ V/m² where it is small."]}, "run_times": {"this_property": ["r²SCAN single point with electric field gradients (16 atoms, 480 k-points): 3.1 min on 4 vCPUs (Intel Xeon).", "r²SCAN single point with electric field gradients on a coarser k-mesh as a check (16 atoms, 240 k-points): 2.0 min on 4 vCPUs (Intel Xeon).", "r²SCAN single point (16 atoms, 240 k-points): 20 s on 16 vCPUs (AMD EPYC).", "Together these used 26 vCPU-minutes."]}}